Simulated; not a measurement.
{"title": "GeH₄(g) → GeH₃* + H*, at the two atoms of one dimer (bare Si and bare Si) on Si(001)-2×1, with one C atom just under the site", "sort": "dissociative adsorption", "process": "epitaxy on Si from the vapour, or its doping, pretreatment or contamination", "equation": "GeH₄(g) → GeH₃* + H*", "surface": "Si(001)-2×1, with one C atom just under the site: rows of dimers, eight to a cell. It is clean. The site is the two atoms of one dimer (Si and Si), which are bare. In the equation, * marks a group on the surface.", "molecules": ["germane"], "series": [{"series": "dissociative adsorption, as a guest atom changes (reaction: GeH₄(g) → GeH₃* + H*; crystal: Si; face: (001)-2×1; cover of the other sites: none; at the two atoms of one dimer (bare Si and bare Si))", "what_changes": "a guest atom", "here": "with one C atom just under the site"}, {"series": "dissociative adsorption, as the reaction changes (crystal: Si; face: (001)-2×1; cover of the other sites: none; a guest atom: with one C atom just under the site; at the two atoms of one dimer (bare Si and bare Si))", "what_changes": "the reaction", "here": "GeH₄(g) → GeH₃* + H*"}], "method": {"slab": "The slab has 7 atomic layers, and was built at the bulk's r²SCAN+rVV10 lattice constants. Its lowest two layers are held, as is the underside's ending of H. The top's reconstruction and cover were chosen, and weren't tested against others. For this record DFT relaxed all but the 64 held atoms of the slab's 144 (Si₁₁₁CH₃₂), in a periodic cell of 15.37 by 15.37 Å at 90° (2.36 nm²) that is 25 Å high.", "dft": "Plane-wave PAW DFT in our DFT code, with a cutoff of 510 eV (around which the plane waves fade out), the single k-point (0.25, 0.25), Gaussian smearing of 0.02 eV and a dipole correction. Each gas is one molecule in a box, at the same cutoff. Structures were converged on r²SCAN+rVV10's own forces, to 0.03 eV/Å unless a doubt says otherwise, by our optimiser, in which a learned potential only chooses the next point. Each energy is then a single point with a search for lower electronic states, magnetic ones included. The values in HSE06-D3(BJ), rev-vdW-DF2 and RPBE are such single points on r²SCAN+rVV10's structures, and not those methods' own minima or saddles. RPBE has no dispersion term, so can put a state that dispersion binds, as it does a large adsorbed molecule, far too high.", "search": "Paths were searched with the potential PET-MAD (PET-MAD-S 1.6, learned from r²SCAN without spin), with D3(BJ) added. From 2 choices of reacting atoms it relaxed 194 poses with the bonds half made, tried to climb from 9 of them to saddles, and drove the bonds from 36 other starts, and found 18 paths, repeats included. Some of those tries were on this slab with its other bare atoms of group IV capped by H, since the potential can let them catch the fragments. A saddle from there was only a first guess on the bare slab. 2 of the lowest paths were then tried in DFT. The record gives one that runs downhill from the gas if there is one, and otherwise the lowest, preferring those without side reactions. Each saddle has a negative curvature in DFT, and was followed down on both sides. A lower path, or another reaction altogether, may exist. Any barrier between the gas and the path's start wasn't searched for in DFT.", "zero_point_terms": "They are harmonic, from the vibrations of 12 atoms at and around the reacting bonds, with all the others held. Each is for r²SCAN+rVV10's own states, and needn't suit a method whose value is between others.", "warnings": "The optimiser's points go through the program's interface for dynamics, which can warn of a trajectory's energy whenever the search jumps to an unrelated structure. A real change of electronic state at a given structure shows against its single point, and is then listed as a doubt."}, "known_errors": ["This sort of step missed our check against measurements. Against 3 measured activation energies of hydrides' and HCl's sticking on Si(001) and Ge(001), with zero-point terms added and the lowest of our mechanisms for each, r²SCAN+rVV10 was off by 0.33 eV on average (98% of their mean size), and too low in each. On the same structures the error was 0.26 eV (77%) in HSE06-D3(BJ), 0.21 eV (62%) in rev-vdW-DF2, 0.19 eV (57%) in RPBE. An apparent activation energy of sticking is only a rough measure of the saddle's energy from the gas.", "In 94 random steps of this kind, a second search with two to four times the tries found a path more than 0.1 eV lower, or one with no barrier, in 6, where barriers averaged 1.0 eV. Six slower ones hadn't ended, and neither search can find a mechanism that wasn't among its routes.", "On our structures, mostly of non-metals, VASP's single points repeated 133 of r²SCAN+rVV10's barriers to 0.008 eV on average (1% of their mean size), and 159 reaction energies to 0.012 eV (1%). A finer k-mesh moved such values by under 0.01 eV on average (under 1%), and by 0.17 eV at most.", "Energies are electronic ones, extrapolated to no smearing, with no zero-point, thermal or entropy terms and no spin–orbit coupling. They hold for this slab and coverage, and the slab's size wasn't varied for this case."], "reacting_bonds": {"site_and_mechanism": "GeH₃ goes to a surface Si atom and H to the other", "bonds_to_form": ["Ge145–Si12", "H146–Si11"], "bonds_to_break": ["Ge145–H146"]}, "outcome": "One saddle was found on the path.", "values": [{"quantity": "barrier", "definition": "The energy of the saddle less that of the adsorbed complex. The path itself starts 0.04 eV above the latter, and no barrier between those two was calculated.", "eV": {"r²SCAN+rVV10": 0.24, "HSE06-D3(BJ)": 0.24, "rev-vdW-DF2": 0.29, "RPBE": 0.18}, "agreement": "The slab's 3 methods with dispersion span 0.05 eV, or 21% of r²SCAN+rVV10's value.", "zero_point_term_to_add_eV": {"r²SCAN+rVV10": -0.01}}, {"quantity": "saddle's energy from the gas", "definition": "The energy of the saddle less that of the reactants apart. It's negative where the saddle lies below the gas's level.", "eV": {"r²SCAN+rVV10": -0.17, "HSE06-D3(BJ)": -0.3, "rev-vdW-DF2": -0.11, "RPBE": 0.29}, "agreement": "The slab's 3 methods with dispersion agree on the sign, and span 0.19 eV, or 112% of r²SCAN+rVV10's value. RPBE, without dispersion, has the opposite sign to r²SCAN+rVV10.", "zero_point_term_to_add_eV": {"r²SCAN+rVV10": 0.0}}, {"quantity": "reverse barrier", "definition": "The energy of the saddle less that of the path's end.", "eV": {"r²SCAN+rVV10": 2.39, "HSE06-D3(BJ)": 2.39, "rev-vdW-DF2": 2.22, "RPBE": 2.25}, "agreement": "The slab's 3 methods with dispersion span 0.17 eV, or 7% of r²SCAN+rVV10's value.", "zero_point_term_to_add_eV": {"r²SCAN+rVV10": -0.06}}, {"quantity": "largest rise", "definition": "Each method's own largest rise from one state to a later one, between the reactants and the products, among the states that it calculated. In r²SCAN+rVV10 it's from the adsorbed complex to the saddle.", "eV": {"r²SCAN+rVV10": 0.24, "HSE06-D3(BJ)": 0.24, "rev-vdW-DF2": 0.29, "RPBE": 0.29}, "agreement": "The slab's 3 methods with dispersion span 0.05 eV, or 21% of r²SCAN+rVV10's value.", "zero_point_term_to_add_eV": {"r²SCAN+rVV10": -0.01}}, {"quantity": "adsorption energy", "definition": "The energy of the adsorbed complex less that of the reactants apart. It's negative where the gas binds, before it reacts. Only places near the reacting sites were searched.", "eV": {"r²SCAN+rVV10": -0.4, "HSE06-D3(BJ)": -0.55, "rev-vdW-DF2": -0.39, "RPBE": 0.11}, "agreement": "The slab's 3 methods with dispersion agree on the sign, and span 0.16 eV, or 40% of r²SCAN+rVV10's value. RPBE, without dispersion, has the opposite sign to r²SCAN+rVV10.", "zero_point_term_to_add_eV": {"r²SCAN+rVV10": 0.01}}, {"quantity": "reaction energy", "definition": "The energy of the path's end less that of the reactants apart. It's negative where the step releases energy. The product is the minimum in which this path ends, and may not be the lowest.", "eV": {"r²SCAN+rVV10": -2.55, "HSE06-D3(BJ)": -2.69, "rev-vdW-DF2": -2.33, "RPBE": -1.96}, "agreement": "The slab's 3 methods with dispersion agree on the sign, and span 0.36 eV, or 14% of r²SCAN+rVV10's value. RPBE, without dispersion, has the same sign as r²SCAN+rVV10.", "zero_point_term_to_add_eV": {"r²SCAN+rVV10": 0.06}}], "rate_constants": {"about": "log₁₀ of rates in s⁻¹ over one saddle at one site, by harmonic transition-state theory. Each takes its method's energies, and r²SCAN+rVV10's quantum vibrations of the atoms that the zero-point terms cover, with those under 50 cm⁻¹ raised to that. The spread is that of the methods with dispersion. It isn't the whole error, since tunnelling, other paths, anharmonic motion and the other atoms' entropy are left out. None is given where a barrier is too low for the theory, or from a molecule that the method binds by under 3kT. They haven't been checked against measurements, and aren't rates of growth or etching.", "tables": [{"of": "From the gas over the saddle. It's for a free site and an ideal gas at 1 Torr, and holds while adsorbed molecules mostly desorb again. None is given where they would mostly fill the site.", "rates": [{"celsius": 400, "log10_per_second": {"r²SCAN+rVV10": 3.7, "HSE06-D3(BJ)": null, "rev-vdW-DF2": 3.3, "RPBE": 0.3}}, {"celsius": 600, "log10_per_second": {"r²SCAN+rVV10": 3.6, "HSE06-D3(BJ)": 4.4, "rev-vdW-DF2": 3.3, "RPBE": 1.0}, "spread_in_decades": 1.1}, {"celsius": 800, "log10_per_second": {"r²SCAN+rVV10": 3.6, "HSE06-D3(BJ)": 4.2, "rev-vdW-DF2": 3.3, "RPBE": 1.5}, "spread_in_decades": 0.9}, {"celsius": 1000, "log10_per_second": {"r²SCAN+rVV10": 3.6, "HSE06-D3(BJ)": 4.1, "rev-vdW-DF2": 3.4, "RPBE": 1.8}, "spread_in_decades": 0.7}]}, {"of": "From the adsorbed complex over the saddle. The molecule can desorb instead, so this doesn't rank gases by how readily they react.", "rates": [{"celsius": 400, "log10_per_second": {"r²SCAN+rVV10": 10.2, "HSE06-D3(BJ)": 10.1, "rev-vdW-DF2": 9.8, "RPBE": null}, "spread_in_decades": 0.4}, {"celsius": 600, "log10_per_second": {"r²SCAN+rVV10": 10.6, "HSE06-D3(BJ)": 10.5, "rev-vdW-DF2": 10.3, "RPBE": null}, "spread_in_decades": 0.3}, {"celsius": 800, "log10_per_second": {"r²SCAN+rVV10": 10.8, "HSE06-D3(BJ)": 10.8, "rev-vdW-DF2": 10.6, "RPBE": null}, "spread_in_decades": 0.2}, {"celsius": 1000, "log10_per_second": {"r²SCAN+rVV10": 11.0, "HSE06-D3(BJ)": 11.0, "rev-vdW-DF2": 10.8, "RPBE": null}, "spread_in_decades": 0.2}]}, {"of": "Backwards from the path's end over the saddle.", "rates": [{"celsius": 400, "log10_per_second": {"r²SCAN+rVV10": -4.7, "HSE06-D3(BJ)": -4.7, "rev-vdW-DF2": -3.4, "RPBE": -3.6}, "spread_in_decades": 1.3}, {"celsius": 600, "log10_per_second": {"r²SCAN+rVV10": -0.6, "HSE06-D3(BJ)": -0.6, "rev-vdW-DF2": 0.3, "RPBE": 0.2}, "spread_in_decades": 0.9}, {"celsius": 800, "log10_per_second": {"r²SCAN+rVV10": 1.9, "HSE06-D3(BJ)": 1.9, "rev-vdW-DF2": 2.7, "RPBE": 2.6}, "spread_in_decades": 0.8}, {"celsius": 1000, "log10_per_second": {"r²SCAN+rVV10": 3.7, "HSE06-D3(BJ)": 3.7, "rev-vdW-DF2": 4.3, "RPBE": 4.2}, "spread_in_decades": 0.6}]}]}, "notes": ["HSE06-D3(BJ)'s values are less sure, since the program warned of the surface before the step, the saddle, the path's end and the adsorbed complex (dispersion reference change)."], "states": {"about": "All of these are r²SCAN+rVV10's, unless a key names another method. An atom's number is its place in the cell, and a bonded neighbour is any atom within about 1.3 times the sum of the covalent radii, which at a saddle can be a mere contact. Energies count from the surface before the step, with any arriving gas far away. An imaginary wavenumber is from DFT's curvature along a direction that the optimiser's model gave, so its size is a lower limit. Stiff vibrations are the harmonic ones above 1300 cm⁻¹, of the atoms around the reacting bonds alone. Bader's charges are left out where their basins were doubtful, and on a slab with covalent bonds between like atoms, where their signs can mislead. Löwdin's are on another scale, and are too positive by the electrons that their orbitals miss, as their mean shows. A slab's gap and edges are those of the whole thin slab at its k-points, surface states and underside included, so they aren't the material's own. Those points omit Γ, so they can overstate even the slab's gap, and serve only to compare states. Where a molecule has no bound empty level, its LUMO is a state of its box. The dipole is the whole cell's, and is positive where its positive end is on top.", "in_order": [{"state": "the surface before the step", "is": "a minimum", "bonded_neighbours_Å": {"Si11": "C23 1.93, Si12 2.30, Si27 2.37", "Si12": "Si11 2.30, Si24 2.35, Si28 2.38"}, "loewdin_charges_e": {"Si11": 0.48, "Si12": -0.1, "mean of all atoms": 0.04}, "gap_eV": {"r²SCAN+rVV10": 0.5, "HSE06-D3(BJ)": 0.83}, "band_edges_from_the_vacuum_eV": {"r²SCAN+rVV10": {"highest_filled": -5.21, "lowest_empty": -4.71}, "HSE06-D3(BJ)": {"highest_filled": -5.34, "lowest_empty": -4.51}}, "dipole_e_Å": -0.33}, {"state": "the arriving gas", "is": "a molecule of GeH₄", "lengths_Å": {"Ge145–H146": 1.52}, "stiff_vibrations_per_cm": [2165, 2175, 2176, 2176], "bonded_neighbours_Å": {"Ge145": "H146 1.52, H149 1.52, H148 1.52, H147 1.52", "H146": "Ge145 1.52"}, "loewdin_charges_e": {"Ge145": 0.39, "H146": -0.04, "mean of all atoms": 0.04}, "homo_lumo_gap_eV": {"r²SCAN+rVV10": 8.5, "HSE06-D3(BJ)": 8.66}}, {"state": "the adsorbed complex", "is": "a minimum off the path, the lowest that was found with the gas whole, which may lie at another site", "energy_eV": -0.4, "lengths_Å": {"Ge145–H146": 1.59, "H146–Si11": 1.88, "Ge145–Si11": 3.35}, "stiff_vibrations_per_cm": [1803, 2145, 2172, 2197], "bonded_neighbours_Å": {"Si11": "H146 1.88, C23 1.94, Si12 2.35, Si27 2.40", "Ge145": "H149 1.52, H147 1.52, H148 1.52, H146 1.59", "H146": "Ge145 1.59, Si11 1.88"}, "loewdin_charges_e": {"Si11": 0.49, "Ge145": 0.51, "H146": -0.09, "mean of all atoms": 0.04}, "gap_eV": {"r²SCAN+rVV10": 0.45, "HSE06-D3(BJ)": 0.76}, "dipole_e_Å": -0.03}, {"state": "the path's start", "is": "a minimum", "energy_eV": -0.36, "lengths_Å": {"Ge145–Si12": 4.13, "H146–Si11": 1.84, "Ge145–H146": 1.59}}, {"state": "the saddle", "is": "a saddle", "energy_eV": -0.17, "lengths_Å": {"Ge145–Si12": 3.15, "H146–Si11": 1.62, "Ge145–H146": 1.77}, "angles_deg": {"H146–Ge145–Si12": 72, "Ge145–H146–Si11": 123}, "imaginary_wavenumber_per_cm": 207, "stiff_vibrations_per_cm": [1607, 2090, 2161, 2208], "bonded_neighbours_Å": {"Si11": "H146 1.62, C23 1.95, Si12 2.36, Si27 2.42, Ge145 2.98", "Si12": "Si24 2.33, Si28 2.36, Si11 2.36", "Ge145": "H147 1.51, H149 1.51, H148 1.54, H146 1.77, Si11 2.98", "H146": "Si11 1.62, Ge145 1.77"}, "loewdin_charges_e": {"Si11": 0.49, "Si12": -0.15, "Ge145": 0.5, "H146": -0.07, "mean of all atoms": 0.04}, "gap_eV": {"r²SCAN+rVV10": 0.46, "HSE06-D3(BJ)": 0.75}, "dipole_e_Å": 0.08}, {"state": "the path's end", "is": "a minimum", "energy_eV": -2.55, "lengths_Å": {"Ge145–Si12": 2.38, "H146–Si11": 1.49, "Ge145–H146": 3.93}, "stiff_vibrations_per_cm": [2119, 2135, 2146, 2162], "bonded_neighbours_Å": {"Si11": "H146 1.49, C23 1.97, Si27 2.41, Si12 2.42", "Si12": "Si24 2.34, Si28 2.38, Si11 2.42, Ge145 2.38", "Ge145": "H148 1.52, H147 1.53, H149 1.53, Si12 2.38", "H146": "Si11 1.49"}, "loewdin_charges_e": {"Si11": 0.43, "Si12": 0.02, "Ge145": 0.26, "H146": -0.06, "mean of all atoms": 0.04}, "gap_eV": {"r²SCAN+rVV10": 0.58, "HSE06-D3(BJ)": 0.95}, "dipole_e_Å": -0.25}]}, "structures": {"about": "Positions in Å of the reacting groups and the atoms that hold them, with the vacuum along +z. The slab is periodic in its plane, so two bonded atoms may be printed a cell apart. The minima and saddles are r²SCAN+rVV10's.", "the path's start": "Si11 8.56 7.35 14.31; Si12 10.77 7.58 15.09; C23 7.94 5.74 13.45; Si24 11.41 5.77 13.74; Si27 7.73 9.52 13.70; Si28 11.35 9.53 13.83; Ge145 7.37 6.62 17.23; H146 7.45 7.24 15.78; H147 7.99 7.67 18.13; H148 5.89 6.41 17.46; H149 8.16 5.32 17.17", "the saddle": "Si11 8.46 7.34 14.39; Si12 10.75 7.62 14.91; C23 7.92 5.72 13.45; Si24 11.42 5.73 13.72; Si27 7.73 9.54 13.72; Si28 11.38 9.59 13.79; Ge145 8.81 7.08 17.34; H146 7.83 7.15 15.87; H147 9.17 8.50 17.75; H148 7.48 6.66 17.98; H149 9.83 5.98 17.52", "the path's end": "Si11 8.33 7.29 14.62; Si12 10.72 7.60 14.91; C23 7.93 5.74 13.47; Si24 11.39 5.72 13.70; Si27 7.75 9.44 13.72; Si28 11.36 9.61 13.80; Ge145 11.33 7.57 17.20; H146 7.65 7.09 15.93; H147 10.90 8.86 17.89; H148 10.70 6.38 17.92; H149 12.86 7.46 17.29"}, "run_times": ["relaxations with the learned potential PET-MAD and D3(BJ) (144 atoms): 45 s on 8 vCPUs (Intel Xeon).", "r²SCAN+rVV10 relaxation in our DFT code, with the learned potential PET-MAD choosing the steps, 6 runs (144 to 149 atoms): 74 to 162 s each on 16 vCPUs (AMD EPYC).", "r²SCAN+rVV10 single point in our DFT code, with a search for lower electronic states, 9 runs (144 to 149 atoms): 125 to 252 s each on 16 vCPUs (AMD EPYC, Intel Xeon).", "search for the step's paths with the learned potential PET-MAD and D3(BJ), 2 runs (149 to 163 atoms): 2,917 to 5,402 s each on 16 vCPUs (AMD EPYC, Intel Xeon).", "r²SCAN+rVV10 relaxation of a molecule in our DFT code, with the learned potential PET-MAD choosing the steps (5 atoms): 18 s on 8 vCPUs (AMD EPYC).", "r²SCAN+rVV10 single point of a molecule in our DFT code, with a search for lower electronic states (5 atoms): 19 s on 8 vCPUs (AMD EPYC).", "r²SCAN+rVV10 search for saddles and their ends in our DFT code, with the learned potential PET-MAD choosing the steps (149 atoms): 902 s on 16 vCPUs (AMD EPYC).", "rev-vdW-DF2 single point of a molecule in our DFT code, with a search for lower electronic states (5 atoms): 11 s on 8 vCPUs (AMD EPYC).", "RPBE single point of a molecule in our DFT code, with a search for lower electronic states (5 atoms): 6 s on 8 vCPUs (AMD EPYC).", "HSE06-D3(BJ) single point of a molecule in our DFT code, with a search for lower electronic states (5 atoms): 16 s on 8 vCPUs (AMD EPYC).", "rev-vdW-DF2 single point in our DFT code, with a search for lower electronic states (144 atoms): 65 s on 16 vCPUs (AMD EPYC).", "RPBE single point in our DFT code, with a search for lower electronic states (144 atoms): 73 s on 16 vCPUs (AMD EPYC).", "HSE06-D3(BJ) single point in our DFT code, with a search for lower electronic states (144 atoms): 19 s on one H200.", "rev-vdW-DF2 single points on 3 structures in our DFT code, with a search for lower electronic states (149 atoms): 244 s on 16 vCPUs (AMD EPYC).", "RPBE single points on 3 structures in our DFT code, with a search for lower electronic states (149 atoms): 232 s on 16 vCPUs (AMD EPYC).", "HSE06-D3(BJ) single points on 3 structures in our DFT code, with a search for lower electronic states (149 atoms): 66 s on one H200.", "r²SCAN+rVV10 force constants by finite differences in our DFT code, 4 runs (144 to 149 atoms): 506 to 784 s each on 16 vCPUs (AMD EPYC).", "r²SCAN+rVV10 force constants by finite differences in our DFT code (5 atoms): 53 s on 8 vCPUs (AMD EPYC)."]}